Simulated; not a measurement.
{"what": "Modifying a surface, as before an etch: added Cl, on bare Si₀.₅Ge₀.₅(100), with buckled dimers (p(2×2))", "coverage": "10 Cl atoms in the cell, which is 8.2 per nm², or 5/4 for each (1×1) cell of the unreconstructed face", "series": "The coverage changes, through 2, 4, 6, 8, 10, 12 and 16 in the cell.", "method": "Plane-wave PAW DFT in our DFT code, with a smooth cutoff centred on 570 eV, a Γ-centred 3×3 mesh, a dipole correction, and Gaussian smearing of 0.02 eV, extrapolated to zero. Slabs and gases were relaxed in r²SCAN+rVV10. RPBE, rev-vdW-DF2 and HSE06 are single points on the r²SCAN+rVV10 structures and lattice, and of those only rev-vdW-DF2 has dispersion. The cell keeps the untreated lattice, so a modified layer can be strained. Energies have no zero-point, thermal or spin–orbit terms, and none is a barrier. Each slab's energy had a search for lower electronic states, spin-polarised ones included (a lighter one in HSE06). Each gas is the lowest of a few shapes, in each functional's own lowest spin, which needn't be the measured ground state.", "starting_surface": "Ge₂₈H₁₆Si₂₈, over 122.5 Å². The slab was cut from the bulk crystal, with 7 atomic layers and an H-capped back. The lowest 2 layers and their H are held. The alloy is one random arrangement, with each layer half Ge and every dimer Si–Ge, whereas Ge gathers at a real face.", "search": "Basin hopping with short anneals, on the learned potentials PET-MAD-XS and PET-MAD-S (1.6), which have no spin, tried 6,951 structures, with the added atoms on the surface, in its bonds and beneath it. From the lowest, 400 more were tried on another learned potential. The lowest structures at a neighbouring coverage (after a further search) and with other added elements were also tried here, first on a learned potential. The structure shown was missed by this coverage's own search, and found by a further search from a neighbouring coverage's lowest. The surface's own atoms could move, but none was added or lost. A structure didn't count if a molecule had come off, if two like added atoms had bonded, if one lay among the held atoms, or if it stood over 6 Å above the starting top. In a rebuilt layer Si and Ge could change places, so its mean, and its step from a plain overlayer, can include that gain. DFT calculated 21 of them and relaxed 12, with PET-MAD-S choosing the optimiser's steps. The lowest in this cell needn't be the real surface's form, nor one that it can reach.", "known_errors": "This kind's check against measurements passed for structures, and missed for energies and levels. In r²SCAN+rVV10, 25 bond lengths of adatoms on metals, Si and Ge were off by a mean 1.3% (0.03 Å), and the commonest site was right in all 30 layers, though for I on Ni(100) the lowest structure was a rebuilt one, and not the measured overlayer. It overbound H, O, Cl and I on metals by a mean 12% of the bond to the free atom (0.41 eV in 14 cases, against a mark of 8%), and by 28% in the four with a halogen. On those 14, rev-vdW-DF2 erred by 12% and RPBE by 5%. They take the lowest calculated coverage, which can be below the measured one. In r²SCAN+rVV10, eight changes of a work function, ionisation energy or electron affinity were off by a mean 38% (0.51 eV, against a mark of 25%), and 11 of 12 measured signs were right. The largest error was 87% (2.6 eV), for O on diamond, where the search found a rebuilt layer that the real surface needn't have. No binding energy was checked on a semiconductor. Against nine measured enthalpies of reactions among main-group gases, the bare electronic energies were off by a mean 2% (0.16 eV) in r²SCAN+rVV10, 8% in RPBE, 5% in rev-vdW-DF2 and 2% in HSE06. Against four of tungsten's fluorides, which also lack spin–orbit coupling, r²SCAN+rVV10 overbound by a mean 7% (0.9 eV). Removal energies haven't been checked against measurements, and aren't etch rates. They can jump by several eV between coverages, with how well the hole heals. Of about 1,600 whose remaining atoms another calculation also reached, a fifth were over 10% lower with the rest in its lowest known form. RPBE's removal energies can be far below the others'. In one test each on Si, TiN and HfO₂, relaxing the slabs in RPBE at its own volume raised them by 1, 5 and 19% (up to 0.65 eV), which closed under a fifth of that difference. A second search, twice as hard and from another seed, ended over 0.05 eV a cell above or below the first in 3 of 78 plain overlayers, and in 33 of 76 rebuilt layers. Those 33 differed by a median 3% of the mean reaction energy (0.04 eV), and four by over 10%. On the same structures and one k-point, VASP differed from our DFT code by a mean 0.7% in both 173 reaction energies (0.01 eV) and 100 removal energies (0.03 eV). Lower structures can still have been missed. A rebuilt layer's shift of levels depends on the structure that its search ended in, which all the methods share. In 76 such layers a second search moved it by a mean 22% (0.24 eV) in r²SCAN+rVV10, and by up to 2 eV, with a change of sign. It moved 78 plain overlayers' shifts by a mean 4%, and seven of those by 0.05 to 0.5 eV.", "lowest_structure_in_r²SCAN+rVV10": "Back bonds broken in the cell: 13. Added atoms that lie beneath a neighbour: 0. Atoms other than H, N, O, S and halogens that lie over 1.2 Å from the starting places that they best match: 2 Ge (up to 5.2 Å) and 4 Si (up to 5.5 Å; 2 lifted by over 1.5 Å, and at most 2.7). New bonds among the surface's own atoms: 5 Ge–Ge, 2 Si–Si and 4 Ge–Si.", "reaction_energies_eV (negative is downhill)": [{"reaction": "1/2 Cl₂(g) → Cl(surface)", "mean_from_the_starting_surface": {"r²SCAN+rVV10": -2.33, "RPBE": -1.84, "rev-vdW-DF2": -2.12, "HSE06": -2.11}, "methods_on_its_sign": "they agree", "mean_from_8_to_10_in_the_cell": {"r²SCAN+rVV10": -1.56, "RPBE": -1.16, "rev-vdW-DF2": -1.61, "HSE06": -1.23}}, {"reaction": "Cl(g) → Cl(surface)", "mean_from_the_starting_surface": {"r²SCAN+rVV10": -3.64, "RPBE": -3.14, "rev-vdW-DF2": -3.54, "HSE06": -3.42}, "methods_on_its_sign": "they agree"}, {"reaction": "HCl(g) → Cl(surface) + 1/2 H₂(g)", "mean_from_the_starting_surface": {"r²SCAN+rVV10": -1.37, "RPBE": -0.94, "rev-vdW-DF2": -1.26, "HSE06": -1.13}, "methods_on_its_sign": "they agree"}], "taking_off_an_atom": {"about": "The energy to take one atom of the surface into the gas, alone or with ligands from within 5 Å. PET-MAD-S ranked up to 12 unlike atoms that have enough within that reach, mostly with only their own and the nearest others, and DFT relaxed what the easiest of those left behind. That had no further search, so each value is an upper bound on its reaction's energy in this cell. A lone atom was taken from a modified site. Bonds and moves are net changes, since a like atom can drop into the hole. Only these products were tried.", "from_this_surface": [{"leaves_as": "SiCl₂(g)", "its_unpaired_electrons_in_r²SCAN+rVV10": 0, "energy_eV": {"r²SCAN+rVV10": 2.95, "RPBE": 1.88, "rev-vdW-DF2": 2.53, "HSE06": 2.48}, "methods_on_the_sign": "they agree", "bonds_cut": {"Si–Si": 1, "Ge–Si": 1}, "net_bonds_gained_by_the_rest": {"Ge–Si": 1}, "its_ligands": "It had 2 of its 2 ligands already.", "atoms_tried": 7, "largest_move_of_the_rest_Å": 2.52}, {"leaves_as": "SiCl₄(g)", "its_unpaired_electrons_in_r²SCAN+rVV10": 0, "energy_eV": {"r²SCAN+rVV10": 2.46, "RPBE": 1.35, "rev-vdW-DF2": 2.19, "HSE06": 1.96}, "methods_on_the_sign": "they agree", "bonds_cut": {"Ge–Si": 1, "Si–Si": 1, "Si–Cl": 2}, "net_bonds_gained_by_the_rest": {"Ge–Si": 2}, "its_ligands": "It had 2 of its 4 ligands, and took 2 from other atoms.", "atoms_tried": 7, "largest_move_of_the_rest_Å": 1.73, "with_the_rest_in_its_lowest_known_form": {"about": "Another calculation reached a lower structure of the remaining atoms, by taking SiCl₄ off the surface with added Cl (10 in the cell), in another structure of that surface. Getting there from this one may take several hops, which weren't calculated.", "energy_eV": {"r²SCAN+rVV10": 2.29, "RPBE": 1.06, "rev-vdW-DF2": 2.39, "HSE06": 1.63}}}, {"leaves_as": "GeCl₄(g)", "its_unpaired_electrons_in_r²SCAN+rVV10": 0, "energy_eV": {"r²SCAN+rVV10": 5.2, "RPBE": 3.36, "rev-vdW-DF2": 4.98, "HSE06": 4.41}, "methods_on_the_sign": "they agree", "bonds_cut": {"Ge–Ge": 2, "Ge–Si": 2, "Si–Cl": 4}, "net_bonds_gained_by_the_rest": {"Ge–Si": 3, "Si–Si": 1, "Ge–Ge": -1}, "its_ligands": "It had none of its 4 ligands, and took 4 from other atoms.", "atoms_tried": 6, "largest_move_of_the_rest_Å": 2.44, "with_the_rest_in_its_lowest_known_form": {"about": "Another calculation reached a lower structure of the remaining atoms, by taking GeCl₄ off the surface with added Cl (10 in the cell), in another structure of that surface. Getting there from this one may take several hops, which weren't calculated.", "energy_eV": {"r²SCAN+rVV10": 4.45, "RPBE": 2.78, "rev-vdW-DF2": 4.14, "HSE06": 3.65}}}], "from_the_starting_surface": [{"leaves_as": "Si(g)", "its_unpaired_electrons_in_r²SCAN+rVV10": 2, "energy_eV": {"r²SCAN+rVV10": 5.72, "RPBE": 4.77, "rev-vdW-DF2": 5.21, "HSE06": 5.53}, "methods_on_the_sign": "they agree", "bonds_cut": {"Ge–Si": 3}, "atoms_tried": 8, "largest_move_of_the_rest_Å": 0.72}, {"leaves_as": "Ge(g)", "its_unpaired_electrons_in_r²SCAN+rVV10": 2, "energy_eV": {"r²SCAN+rVV10": 5.24, "RPBE": 4.19, "rev-vdW-DF2": 4.74, "HSE06": 4.98}, "methods_on_the_sign": "they agree", "bonds_cut": {"Ge–Ge": 3, "Ge–Si": 1}, "net_bonds_gained_by_the_rest": {"Ge–Si": 1}, "atoms_tried": 8, "largest_move_of_the_rest_Å": 2.6}]}, "the_modified_layer": {"about": "All in r²SCAN+rVV10, as means over each group. For the surface's own atoms, two numbers are the values before and after the modification. Bonds are judged by distance. A back bond joins two of the starting surface's atoms, other than H and terminal groups, and counts as broken once it's 25% longer or another atom has gone into it. ICOHP (more negative for a stronger covalent bond, and not a bond energy) and the bond order ICOBI come from our DFT code's own, still provisional projection, and compare only between bonds of the same elements. Bader's charges are left out where their basins are in doubt. Löwdin's depend on the projection, and show only trends.", "added_atoms": [{"atoms": "10 Cl, bonded to 1 Si", "height_over_those_Å": 1.2, "Bader_charge_e": -0.77, "Löwdin_charge_e": -0.2, "Cl–Si": {"length_Å": 2.063, "ICOHP_eV": -7.1, "ICOBI": 0.89}}], "lowest_and_highest_added_atom_over_the_starting_top_Å": [-0.34, 3.41], "mean_distance_to_the_nearest_like_added_atom_Å": {"Cl": 3.25}, "the_surface's_atoms": [{"atoms": "2 Si, bonded to 1 Cl of the added atoms", "rise_Å": 0.26, "Bader_charge_e": [0.06, 0.78], "change_of_Löwdin_charge_e": 0.22, "back_bonds_an_atom": {"before": 3.5, "kept": 3.0, "broken": 0.5}, "kept_back_bonds": {"to": "Ge, Si", "length_Å": [2.37, 2.404], "ICOHP_eV": [-5.51, -5.23], "ICOBI": [0.947, 0.869]}}, {"atoms": "2 Si, bonded to 2 Cl of the added atoms", "rise_Å": 0.95, "Bader_charge_e": [0.04, 1.44], "change_of_Löwdin_charge_e": 0.51, "back_bonds_an_atom": {"before": 3.5, "kept": 1.0, "broken": 2.5, "new": {"Si": 0.5, "Ge": 0.5}}, "kept_back_bonds": {"to": "Ge, Si", "length_Å": [2.399, 2.372], "ICOHP_eV": [-5.32, -5.49], "ICOBI": [0.931, 0.875]}}, {"atoms": "2 lifted Si, bonded to 2 Cl of the added atoms", "rise_Å": 2.61, "Bader_charge_e": [0.12, 1.59], "change_of_Löwdin_charge_e": 0.41, "back_bonds_an_atom": {"before": 3.0, "kept": 0.0, "broken": 3.0, "new": {"Ge": 1.0, "Si": 1.0}}}], "broken_back_bonds_in_the_cell": 13}, "levels_eV": {"about": "The edges are the highest filled and lowest empty levels on the mesh, from the vacuum over the top face. The whole slab's are often states of its untreated back, so the upper half's take only levels with a third or more of their weight above about the starting slab's middle, and can jump by 1 eV or more as a level crosses that share. They are a thin slab's, which may be surface states, and aren't the bulk's ionisation energy or electron affinity.", "edges": {"r²SCAN+rVV10": {"before": {"whole_slab": [-5.28, -4.82], "upper_half": [-5.28, -4.82]}, "after": {"whole_slab": [-5.71, -4.69], "upper_half": [-5.71, -4.69]}}, "HSE06": {"before": {"whole_slab": [-5.42, -4.61], "upper_half": [-5.42, -4.61]}, "after": {"whole_slab": [-5.92, -4.55], "upper_half": [-5.92, -4.55]}}}, "rise_of_the_vacuum_level_over_the_held_atoms'_potential": {"r²SCAN+rVV10": 0.43, "RPBE": 0.51, "rev-vdW-DF2": 0.51, "HSE06": 0.54}}, "other_structures": {"others_that_r²SCAN+rVV10_relaxed_to_within_0.01_to_0.2_eV_a_cell": 0, "some_with_other_sites_or_bonds (which needn't be the next lowest)": [{"r²SCAN+rVV10_energy_above_this_one_eV_a_cell": 0.22, "added_atoms": "8 Cl bonded to 1 Si; 2 Cl bonded to 1 Ge. Broken bonds of the surface's own: 5. New ones: 3."}]}, "structure": {"about": "Relaxed in r²SCAN+rVV10, in Cartesian Å, and without its 48 deepest atoms.", "cell": [[11.067, 0.0, 0.0], [0.0, 11.067, 0.0], [0.0, 0.0, 29.0]], "added": ["Cl 3.02 2.45 14.95", "Cl 4.90 6.53 14.33", "Cl 6.73 3.72 14.25", "Cl 5.23 0.44 13.18", "Cl 1.71 4.88 13.14", "Cl 1.07 10.27 12.74", "Cl 7.16 9.26 12.49", "Cl 9.42 6.92 12.48", "Cl 9.79 1.40 12.30", "Cl 3.43 8.47 11.20"], "others": ["Si 5.27 4.81 13.30", "Si 3.25 3.51 13.21", "Si 0.00 0.13 11.26", "Si 8.37 8.20 11.23", "Si 5.04 0.71 11.14", "Ge 3.26 2.36 11.12", "Ge 6.01 5.17 11.05", "Ge 8.00 3.67 10.64", "Ge 0.93 6.48 10.26", "Ge 9.76 9.66 9.96", "Ge 6.94 1.56 9.89", "Si 4.27 9.86 9.89", "Si 1.42 1.41 9.87", "Si 6.96 6.98 9.82", "Ge 10.10 4.59 9.78", "Ge 4.20 4.14 9.74", "Ge 2.59 5.57 8.59", "Ge 0.06 8.16 8.58", "Ge 8.34 0.02 8.57", "Si 5.56 8.39 8.55", "Si 2.71 11.01 8.51", "Si 0.07 2.80 8.49", "Si 8.26 5.57 8.42", "Ge 5.54 2.77 8.29"]}, "run_times": ["r²SCAN+rVV10 relaxation of the starting surface in our DFT code, with other functionals' single points (72 atoms): 2,432 s on 16 vCPUs (Intel Xeon).", "r²SCAN+rVV10 relaxations of a gas in our DFT code, with other functionals' single points, 9 runs (1 to 5 atoms): 29 to 470 s each on 8 vCPUs (AMD EPYC).", "relaxations with the treatment undone, on the learned potential PET-MAD-S (1.6): 19 s on 16 vCPUs (Intel Xeon 6975P-C).", "r²SCAN+rVV10 relaxations of the surfaces that products leave behind, in our DFT code, with other functionals' single points (71 atoms): 6,464 s on 16 vCPUs (AMD EPYC).", "HSE06 single points in our DFT code, from r²SCAN+rVV10's states (71 atoms): 4,249 s on 32 vCPUs (AMD EPYC 9755).", "basin hopping on the learned potentials PET-MAD-XS and PET-MAD-S (1.6), 4 runs (82 atoms): 800 to 1,524 s each on 16 vCPUs (AMD EPYC).", "random changes to structures, with no calculation, 2 runs: 5 s each on 4 vCPUs (Intel Xeon).", "relaxations with a learned potential, and not DFT, 6 runs (82 atoms): 1 to 29 s each on one shared H100.", "r²SCAN+rVV10 relaxations of a coverage's candidates in our DFT code, with other functionals' single points, 2 runs (82 atoms): 1,192 to 5,319 s each on 16 vCPUs (AMD EPYC 9755, Intel Xeon).", "r²SCAN+rVV10 relaxations of the surfaces that products leave behind, in our DFT code, with other functionals' single points (77 atoms): 4,759 s on 32 vCPUs (Intel Xeon).", "HSE06 single points in our DFT code, from r²SCAN+rVV10's states (82 atoms): 121 s on one H100.", "a look for atoms to remove, on the learned potential PET-MAD-S (1.6): 33 s on 32 vCPUs (AMD EPYC 9755)."]}